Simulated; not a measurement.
{"material": "amorphous ZrSiO₄", "defect": "Cl in place of O", "method": "These results are calculated by density functional theory, in the hybrid HSE06 unless a key names another functional. The film is modelled by 6 periodic cells, with no surface, which were chosen from 8 for a low energy, a wide gap and few dangling bonds. First the learned potential PET-MAD-S 1.6 quenched them from the melt at about 70 K/ps, with springs to keep hot anions from pairing. r²SCAN then aged each by keeping whichever of over 100 local disturbances lowered it, and r²SCAN+rVV10 relaxed it to zero stress. Plain r²SCAN then relaxed its atoms once more. Each site is a random O atom of a cell. The film only relaxes about the defect, and isn't melted or annealed with it, so an impurity that was there during growth may be bonded otherwise. Our plane-wave PAW DFT code relaxed each charge at fixed volume and spin, first in r²SCAN (500 eV) from distorted starts and from the neighbouring charges' structures, and then in HSE06 (450 eV) from the best of those, at Γ. Spin–orbit coupling and zero-point motion are left out. Charged cells have Kumagai and Oba's correction, and vertical levels that of Gake et al., both in our own code, with the film's dielectric constants from perturbation theory in r²SCAN, at Γ in one to three of its cells.", "known_error": "In our tests, mostly on vacancies, H and main-group guests in oxides and nitrides, a site's thermodynamic level in HSE06 moved by 0.05 eV in VASP at the same structures (root mean square), by 0.2 in a cell four times as large, and by 0.2 with 60% more starts, which moved a mean of six sites by 0.1. Most hardly moved, and a few by 1 eV or more. Those starts moved HSE06's vertical levels by 0.4 eV, and formation energies in both HSE06 and r²SCAN by 0.2, apart from two sites in Si₃N₄. Where we compared them, HSE06's gaps of such cells lay from about 1.5 eV under measured ones (SiO₂ and AlN) to about 1 over (Nb₂O₅), so whether a level near an edge is in a real film's gap isn't settled.", "check_against_measurements": "In HSE06, eleven vertical levels in amorphous oxides were 0.9 eV from measured absorption, photoemission and detrapping energies (root mean square), which misses our bar of 0.6, though an absorption also has the attraction that these leave out. The error in a change was 1.2 eV, against 2.1 for predicting none. HSE06's thermodynamic levels in two silicate glasses failed against redox potentials in melts: under 80% of pairs were in order, and changes were worse than predicting none. A melt compensates each charge and these cells don't, and the errors follow the defect's charge, by about 1 eV for each unit.", "warnings": [], "definitions": "A level is the Fermi level at which two relaxed charges are equal in energy, whatever barrier lies between them. A vertical level keeps the atoms of its first charge, and has no attraction between electron and hole. Each method's edges are its own highest filled and lowest empty levels of the same cell with nothing added. They can be tail states, and they and the film's own traps can lie on the miscoordinated atoms that a fast quench leaves. U is the level at which a charge gains an electron less that at which it loses one. It is given only at sites where every carrier is on or beside the defect, so its mean needn't be the difference of the mean levels. A carrier counts as spread if under about half of it lies in a sphere of 15 atoms' volume. So small a cell can't hold a shallow, hydrogen-like state. A state with no unpaired electron is spin-restricted. Each method has its own state of each charge, which is the lowest that it found, except that one with a spread carrier has to be 0.7 eV lower to count, and one with a carrier trapped elsewhere 0.5 eV. Charges that weren't tried can be lower, as the film itself can trap further carriers. A bond is any contact within 0.45 Å of the covalent radii's sum that no third atom bridges at over 80°. Formation energies have the Fermi level at the method's own valence edge, and exchange atoms with Cl₂ molecules and O₂ molecules. They leave out what the glass itself gained, where undoing the defect shows a gain.", "charges_tried": ["+1", "0", "−1"], "sites": 6, "levels": [{"charges": "+1/0", "above_valence_edge_in_hse06_ev": {"mean": 4.83, "standard_deviation": 0.23, "sites": 6}, "below_conduction_edge_in_hse06_ev": {"mean": 0.74, "standard_deviation": 0.17, "sites": 6}, "above_valence_edge_by_site_in_hse06_ev": [5.0, 5.03, 4.83, 4.4, 4.9, 4.79], "above_valence_edge_where_all_carriers_are_on_or_beside_the_defect_in_hse06_ev": {"mean": 4.91, "standard_deviation": 0.12, "sites": 4}, "above_valence_edge_in_r2scan_ev": {"mean": 3.9, "standard_deviation": 0.26, "sites": 6}, "notes_on_hse06": ["At 3 of the 6 sites the spin changes on the atoms beside the Cl, and hardly on the Cl itself.", "At 2 of the 6 sites a carrier lies mainly on the film's atoms beyond the defect's first neighbours at charge 0, in a trap that the film has anyway or that the defect made."]}, {"charges": "0/−1", "above_valence_edge_in_hse06_ev": {"mean": 3.96, "standard_deviation": 0.65, "sites": 6}, "below_conduction_edge_in_hse06_ev": {"mean": 1.61, "standard_deviation": 0.68, "sites": 6}, "above_valence_edge_by_site_in_hse06_ev": [3.13, 5.09, 3.97, 3.64, 4.1, 3.86], "above_valence_edge_where_all_carriers_are_on_or_beside_the_defect_in_hse06_ev": {"mean": 4.11, "standard_deviation": 1.38, "sites": 2}, "above_valence_edge_in_r2scan_ev": {"mean": 3.21, "standard_deviation": 0.81, "sites": 6}, "notes_on_hse06": ["At 2 of the 6 sites a carrier lies mainly on the film's atoms beyond the defect's first neighbours at charge −1, in a trap that the film has anyway or that the defect made.", "At 2 of the 6 sites a carrier lies mainly on the film's atoms beyond the defect's first neighbours at charge 0 and −1, in a trap that the film has anyway or that the defect made.", "At 1 of the 6 sites the spin changes on the atoms beside the Cl, and hardly on the Cl itself."]}, {"charges": "+1/−1", "above_valence_edge_in_hse06_ev": {"mean": 4.39, "standard_deviation": 0.38, "sites": 6}, "below_conduction_edge_in_hse06_ev": {"mean": 1.17, "standard_deviation": 0.39, "sites": 6}, "above_valence_edge_by_site_in_hse06_ev": [4.07, 5.06, 4.4, 4.02, 4.5, 4.33], "above_valence_edge_where_all_carriers_are_on_or_beside_the_defect_in_hse06_ev": {"mean": 4.56, "standard_deviation": 0.7, "sites": 2}, "above_valence_edge_in_r2scan_ev": {"mean": 3.56, "standard_deviation": 0.39, "sites": 6}, "notes_on_hse06": ["At 4 of the 6 sites a carrier lies mainly on the film's atoms beyond the defect's first neighbours at charge −1, in a trap that the film has anyway or that the defect made."]}], "vertical_levels": [{"from_charge": "0", "to_charge": "+1", "above_valence_edge_in_hse06_ev": {"mean": 3.13, "standard_deviation": 1.15, "sites": 4}, "below_conduction_edge_in_hse06_ev": {"mean": 2.48, "standard_deviation": 1.19, "sites": 4}, "above_valence_edge_by_site_in_hse06_ev": [1.44, 3.97, 3.45, null, null, 3.68], "notes_on_hse06": ["At 2 of the 6 sites there is no value, as a carrier lay away from the defect, the orbital nearest the gap wasn't the defect's, the changed state wasn't found on it, or a calculation failed. The mean leaves such sites out."]}, {"from_charge": "0", "to_charge": "−1", "above_valence_edge_in_hse06_ev": {"mean": 5.3, "sites": 1}, "below_conduction_edge_in_hse06_ev": {"mean": 0.35, "sites": 1}, "above_valence_edge_by_site_in_hse06_ev": [5.3, null, null, null, null, null], "notes_on_hse06": ["At 5 of the 6 sites there is no value, as a carrier lay away from the defect, the orbital nearest the gap wasn't the defect's, the changed state wasn't found on it, or a calculation failed. The mean leaves such sites out."]}, {"from_charge": "−1", "to_charge": "0", "above_valence_edge_in_hse06_ev": {"mean": 2.21, "standard_deviation": 2.51, "sites": 2}, "below_conduction_edge_in_hse06_ev": {"mean": 3.36, "standard_deviation": 2.62, "sites": 2}, "above_valence_edge_by_site_in_hse06_ev": [0.44, 3.98, null, null, null, null], "notes_on_hse06": ["At 4 of the 6 sites there is no value, as a carrier lay away from the defect, the orbital nearest the gap wasn't the defect's, the changed state wasn't found on it, or a calculation failed. The mean leaves such sites out."]}], "u_by_charge_in_hse06_ev": {"0": {"mean": -0.91, "standard_deviation": 1.36, "sites": 2}}, "states_in_hse06": [{"charge": "+1", "sites_where_it_is_the_lowest_of_the_charges_tried_somewhere_in_the_gap": 6, "sites_by_unpaired_electrons": {"0": 6}, "bonds_of_the_added_Cl": {"Zr": {"mean_number": 2.0, "mean_length_angstrom": 2.81}, "Si": {"mean_number": 0.7, "mean_length_angstrom": 2.09}}, "formation_energy_in_hse06_ev": {"mean": -0.33, "standard_deviation": 0.75, "sites": 6}, "formation_energy_in_r2scan_ev": {"mean": 0.4, "standard_deviation": 0.78, "sites": 6}}, {"charge": "0", "sites_by_where_its_carriers_lie": {"on or beside the defect": 4, "some trapped elsewhere in the film": 2}, "sites_where_it_is_the_lowest_of_the_charges_tried_somewhere_in_the_gap": 1, "sites_by_unpaired_electrons": {"1": 6}, "sites_by_element_with_most_spin": {"Zr": 5, "Si": 1}, "the_guests_spin_and_bonds_are_of": "the 4 of these sites with no carrier elsewhere", "spin_on_the_added_Cl_where_the_state_has_unpaired_electrons": {"mean": 0.06, "standard_deviation": 0.09, "sites": 4}, "bonds_of_the_added_Cl": {"Zr": {"mean_number": 2.0, "mean_length_angstrom": 2.73}, "Si": {"mean_number": 0.5, "mean_length_angstrom": 2.3}}, "formation_energy_in_hse06_ev": {"mean": 4.5, "standard_deviation": 0.74, "sites": 6}, "formation_energy_in_r2scan_ev": {"mean": 4.3, "standard_deviation": 0.77, "sites": 6}}, {"charge": "−1", "sites_by_where_its_carriers_lie": {"some trapped elsewhere in the film": 4, "on or beside the defect": 2}, "sites_where_it_is_the_lowest_of_the_charges_tried_somewhere_in_the_gap": 6, "sites_by_unpaired_electrons": {"0": 6}, "the_guests_spin_and_bonds_are_of": "the 2 of these sites with no carrier elsewhere", "bonds_of_the_added_Cl": {"Zr": {"mean_number": 2.0, "mean_length_angstrom": 2.58}}, "formation_energy_in_hse06_ev": {"mean": 8.46, "standard_deviation": 0.95, "sites": 6}, "formation_energy_in_r2scan_ev": {"mean": 7.51, "standard_deviation": 0.96, "sites": 6}}], "film": {"cells": 6, "atoms_in_a_cell": {"O": 72, "Si": 18, "Zr": 18}, "atoms_of_all_its_cells_by_number_of_bonds_in_r2scan": {"O": {"2": 202, "3": 216, "4": 14}, "Si": {"4": 105, "5": 3}, "Zr": {"5": 14, "6": 57, "7": 35, "8": 2}}, "density_in_r2scan_rvv10_g_per_cm3": 3.78, "static_dielectric_constant_in_r2scan": 10.42, "electronic_dielectric_constant_in_r2scan": 3.32, "gap_in_hse06_ev": 5.57, "gap_in_r2scan_ev": 4.33, "cells_found_to_trap_one_hole_stably_with_nothing_added_in_hse06": "6 of 6", "level_of_that_hole_above_valence_edge_in_hse06_ev": {"mean": 0.85, "standard_deviation": 0.1, "sites": 6}, "cells_found_to_trap_one_electron_stably_with_nothing_added_in_hse06": "6 of 6", "level_of_that_electron_above_valence_edge_in_hse06_ev": {"mean": 5.01, "standard_deviation": 0.16, "sites": 6}}, "run_times": ["a batch of r²SCAN relaxations in our DFT code, 95 runs (108 atoms): 12 to 895 s each on 16 vCPUs (AMD EPYC).", "a batch of HSE06 relaxations in our DFT code, 39 runs (2 to 108 atoms): 10 to 941 s each on 16 vCPUs (AMD EPYC).", "a batch of HSE06 single points in our DFT code, 4 runs (108 atoms): 35 to 151 s each on 16 vCPUs (AMD EPYC)."]}